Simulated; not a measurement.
{"formula": "K2Pd2UTe4", "space_group": "C2/m", "property": "magnetic ground state among collinear orders", "method": {"name": "r²SCAN+rVV10", "program": "dft", "known_error": "On compounds of Ce, Yb and the actinides in our tests, it told rightly whether a magnet has a net moment or is an antiferromagnet in 29 of 41, and gave moments to 30 of 43 that have no magnetic order. Its competing phases and elements may have used any of our builds. Put on one zero, their energies agreed within 0.13 meV per atom in nine of ten, but about one magnetic run in fifty ended in another state."}, "notes": ["The moments are spins alone, and a site's is that within a sphere whose radius is about 0.4 of its atom's shortest bond.", "A label such as Te1 counts that element's sites, in the structure's order.", "The values with spin–orbit coupling rest on a further run, with no atom moved and the spins started along c. All the others leave it out. A small change in an actinide's spin doesn't show that the coupling matters little.", "The polarisation is averaged over about 0.1 eV.", "A partly filled 5f shell has several states in r²SCAN, and a calculation can end in one that is up to 0.1 eV per atom above the lowest, with another gap and another ranking of the magnetic orders. In our tests, r²SCAN's volumes for metals with moments on uranium ran from 4% too small to 7% too large.", "The moments on uranium are the spins alone, without the orbital moment, which opposes the spin and is usually as large or larger. The real moments on uranium, and their order, may be quite different, and in many such metals they vanish.", "The fillings of the 5f orbitals in these states weren't compared, so some of the difference between them may not be a coupling of the spins.", "DFT can miss strong correlation in the 5f bands of uranium, so the real states at the Fermi level may be quite different.", "r²SCAN+rVV10 can give a metal moments that are too large, or that the real one lacks, and can choose the wrong order."], "caution": "Some of these results are doubtful; see the notes after them.", "structure": {"cell": {"a": 15.563, "b": 4.291, "c": 8.441, "beta": 108.87}, "sites": [["K", "4i", 0.133, 0, 0.5671], ["Pd", "4i", 0.317, 0, 0.0047], ["U", "2a", 0, 0, 0], ["Te", "4i", 0.2021, 0, 0.1904], ["Te", "4i", 0.4853, 0, 0.2476]], "relaxed_in": "r²SCAN+rVV10", "starting_structure": "a calculated one from the Alexandria database"}, "values": {"magnetic_order": "ferrimagnetic", "kind_of_order_is_decided_in_this_method": false, "net_moment_μB_per_formula_unit": 0.26, "magnetisation_T": 0.011, "site_moments_μB": {"Pd": [0.11, -0.01], "U": [2.16, -2.02], "Te1": [0.07, -0.03], "Te2": [0.07, -0.07]}, "spin_polarisation_at_fermi_level_percent": 1, "with_spin_orbit": {"sizes_of_spin_moments_μB": {"U": 1.82}, "net_spin_moment_μB_per_formula_unit": 0.02}, "without_it_on_the_same_k_points": {"sizes_of_spin_moments_μB": {"U": 2.11}, "net_spin_moment_μB_per_formula_unit": 0.17}, "list_of_orders": [{"order": "the ground state's order (spins opposed in none of the U–U pairs at 4.26 Å, all at 8.00 Å and none at 8.51 Å)", "energy_meV_per_magnetic_atom": -13.8}, {"order": "spins opposed in none of the U–U pairs at 4.26 Å, all at 8.00 Å and all at 8.51 Å", "energy_meV_per_magnetic_atom": -13.3}, {"order": "spins opposed in none of the U–U pairs at 4.26 Å, all at 8.00 Å and half at 8.51 Å", "energy_meV_per_magnetic_atom": -13.2}, {"order": "parallel spins", "energy_meV_per_magnetic_atom": 0}, {"order": "spins opposed in all of the U–U pairs at 4.26 Å, half at 8.00 Å and all at 8.51 Å", "energy_meV_per_magnetic_atom": 12.6}]}, "ground_state": {"method": "r²SCAN+rVV10", "program": "dft", "energy_above_hull_meV_per_atom": 41}, "notes_on_the_results": {"notes": ["Another order lies about as low in the rougher runs, and the net moment is small, so the kind of order isn't decided.", "By their coarse meshes of k-points, the list's energies can be several meV off.", "Spins are parallel out to 4.29 Å, and opposed in all of the U–U pairs at 8.07 Å and in none at 8.44 Å.", "This is the lowest state found from eight collinear starts. The list's distances and energies, per U, are from rougher runs with fewer k-points, on the structure relaxed from parallel spins. With the two compared states relaxed and with the full k-points, this state lies 36 meV per U below parallel spins. The list leaves out further states, from +13.4 up.", "In its magnetic order, a distortion shifts atoms by up to 0.06 Å, which is averaged out in the structure that is given.", "Spin–orbit coupling takes the ground state's density of states at the Fermi level from 0.65 to 0.37 per eV per atom. So large a change may come from a sharp peak, and is then unreliable."]}}